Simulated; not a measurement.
{"formula": "La2PdCuGe4", "space_group": "Amm2", "property": "electron–phonon coupling and superconductivity", "method": {"name": "Harmonic phonons and their coupling to the electrons by linear response in r²SCAN, without spin–orbit coupling, and then the isotropic Eliashberg equations, with an assumed μ* of 0.13, the conventional value (arXiv:cond-mat/9604124), which we take at the phonons' root mean square energy", "program": "dft", "known_error": "In our tests on 39 superconductors it gave 0.3 to 5.5 times the measured transition temperature, and typically 1.3 times, on 20 its λ was typically 1.5 times the value inferred from experiment, and a few metals that hardly superconduct, or don't, got transitions of up to 12 K."}, "notes": ["The mesh of phonons stands for a supercell 13 Å wide. The electrons' smearing of 0.4 eV, with which the phonons were calculated, can hide a weak charge-density wave. For the sums over the Fermi surface, the phonons and their coupling were interpolated onto a much denser mesh.", "Our own script gets the gap at 0 K, which is Δ and not 2Δ, from the isotropic transition by Mitrović's fit, the coherence length from that gap, and the penetration depth from λ and the plasma energy, as means over directions for a crystal without defects."], "caution": "Some of these results are doubtful; see the notes after them.", "values": {"electron_phonon_coupling_lambda": 0.47, "lambda_by_the_element_that_moves": {"La": 0.13, "Pd": 0.06, "Cu": 0.05, "Ge": 0.23}, "three_lowest_branches_share_of_lambda_percent": 24, "most_strongly_coupled_share_of_the_zone_that_gives_half_of_lambda_percent": 37, "superconducting_temperature_K": 0.62, "superconducting_temperature_at_other_mu_star_K": {"0.10": 1.2, "0.16": 0.29}, "superconducting_temperature_anisotropic_K": 0.65, "superconducting_temperature_by_mcmillans_formula_K": 0.71, "superconducting_temperature_by_allen_and_dynes_formula_K": 0.72, "superconducting_gap_meV": 0.095, "london_penetration_depth_nm": 72, "coherence_length_nm": 770, "sommerfeld_coefficient_with_phonon_enhancement_mJ_per_K2_per_mol_of_formula_units": 9.0, "states_of_both_spins_at_fermi_level_per_eV_per_atom": 0.32, "plasma_energy_eV": 3.3, "root_mean_square_fermi_speed_1e6_m_per_s": 0.51, "coupling_weighted_logarithmic_mean_phonon_energy_meV": 12, "coupling_weighted_root_mean_square_phonon_energy_meV": 14, "lambda_times_mean_square_phonon_energy_meV2": 92, "phonon_energy_below_which_half_of_lambda_lies_meV": 11, "highest_phonon_energy_meV": 29}, "structure": {"cell": {"a": 4.322, "b": 4.403, "c": 17.356}, "sites": [["La", "2a", 0, 0, 0], ["La", "2b", 0.5, 0, 0.2136], ["Pd", "2a", 0, 0, 0.7901], ["Cu", "2b", 0.5, 0, 0.4326], ["Ge", "2a", 0, 0, 0.3606], ["Ge", "2a", 0, 0, 0.6471], ["Ge", "2b", 0.5, 0, 0.5702], ["Ge", "2b", 0.5, 0, 0.8627]], "relaxed_in": "r²SCAN", "starting_structure": "a calculated one from the Open Quantum Materials Database"}, "ground_state": {"method": "r²SCAN", "program": "dft", "energy_above_hull_meV_per_atom": 0, "magnetic_order": "none"}, "notes_on_the_results": {"notes": ["The anisotropic transition temperature is from equations that let the gap vary over the Fermi surface, and follow the density of states away from the Fermi level. At a quarter of that temperature, the middle 90% of the states at the Fermi level have gaps of 0.082 to 0.115 meV, a spread of 34% of their mean. With a transition under 1 K, that spread is unsure, and isn't among the values.", "With an eighth of the points on the mesh for the Fermi surface, λ comes out within 1%, and the transition within 0.1 K. The full mesh's density of states is within 3% of the converged one. The phonons' own mesh wasn't refined. The phonons were calculated directly at none of the wavevectors that would double the primitive cell, so an instability there could be missed."]}, "run_times": {"this_property": ["r²SCAN single point, 2 runs (8 atoms): 16 s (64 k-points) and 48 s (512 k-points) on 4 vCPUs (Intel Xeon).", "r²SCAN relaxation (8 atoms, 280 k-points, 3 steps): 13 s on 16 vCPUs (Intel Xeon).", "r²SCAN DFPT electron–phonon coupling with its ground state, Boltzmann resistivity and Eliashberg equations (8 atoms, 405 k-points, 15-point q-mesh, 7,680-point fine k- and q-mesh): 53 min on 60 vCPUs (Intel Xeon).", "Together these used 53 vCPU-hours."]}}